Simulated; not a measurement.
{"series": "Interstitial F, in a stack of amorphous Al₂O₃ between Ru(0001) electrodes, by its depth", "what_changes": "its depth", "about": "These values are gathered from the members' own records, and the series may have further members that aren't given here. A pair of members is compared in the methods that have both. The methods disagree on it if two put it in opposite orders, each by more than any stated margin, and it's otherwise too close to tell if one is within that margin. Signs are counted likewise. A percentage is null where the mean size is within the margin. Agreement between methods doesn't show that they're right.", "quantities": [{"quantity": "the formation energy at the electrode's Fermi level, with atoms from their elements, in eV", "methods_and_checks": ["Plane-wave PAW DFT, with waves that fade out about a cutoff of 510 eV and end at 561, a shifted 2×2×1 k-mesh and 0.2 eV of Gaussian smearing, extrapolated to none. The meta-GGA r²SCAN relaxed all the atoms, and so did the screened hybrid HSE06 for a defect that was put over 3.5 Å into the oxide. The other values, with the meta-GGA LAK's and the GGA PBEsol's, are single points on r²SCAN's structures. Each functional's last run had a search for lower electronic states, and a free spin unless a note says otherwise. A hybrid gives the oxide the widest gap of these, and is the least suited to the metal. Against 10 measured barriers for electrons, in stacks with stoichiometric interfaces, HSE06 was 1.34 eV off on average (42% of their size), mostly too low. That failed our check, as it did no better between like cases than predicting no change. Against 8 measured barriers for electrons, in stacks with oxidised interfaces, HSE06 was 0.80 eV off on average (25% of their size), mostly too low. That failed our check, as it did no better between like cases than predicting no change. A defect's shift of the barrier had the measured sign in 9 of 9 cases in HSE06, as a median over sites, though 7 of those medians were under 0.1 eV. No formation energy or size of a shift was checked. The members also differ in their sites' own bonding. The cell is neutral, so any charge on the defect comes from the electrodes, whose Fermi level sets it. Every value is for this cell's 10.5 × 10¹³ defects per cm², with no correction to a lone defect. Inside the oxide that density favours smaller charges, lowers a positive defect's levels and raises a negative one's. No value has vibrations or temperature. "], "members": [{"member": "2.2 Å from the electrode's outer plane at interface 1", "note": "The barrier's shift is this form's, and not the defect's in general. In r²SCAN another form is 0.05 eV higher, and at this cell's density shifts it by +0.49 eV instead of +0.13. With a free spin HSE06 makes a false magnet of this electrode (0.30 μB on its average atom), so its values here have no spin.", "HSE06": -3.39, "LAK": -3.86, "r²SCAN": -3.71, "PBEsol": -3.39}, {"member": "8.2 Å from the electrode's outer plane at interface 1, in the amorphous Al₂O₃", "note": "Its charge state is −1 in HSE06, LAK and r²SCAN. In HSE06 and r²SCAN the bonding also changed over 5 Å from the defect (8 bonds), which is particular to this model, and the bands' shifts include that dipole. Atoms there moved by up to 1.0 Å, so in another cell the energy could differ by half an eV or more. By a continuum model that is good to about a factor of two, with a charge of −1 its periodic copies raise the formation energy by roughly 0.2 eV, against a lone defect's between the same electrodes. With a free spin HSE06 makes a false magnet of this electrode (0.30 μB on its average atom), so its values here have no spin. In LAK the spins of far atoms differ from the clean stack's, which adds noise to that energy.", "HSE06": -4.54, "LAK": -4.3, "r²SCAN": -4.62}, {"member": "3.5 Å inside the electrode from interface 2", "note": "With a free spin HSE06 makes a false magnet of this electrode (0.30 μB on its average atom), so its values here have no spin.", "HSE06": 2.94, "LAK": 2.41, "r²SCAN": 2.66, "PBEsol": 2.96}], "agreement": {"margin": 0.05, "all methods": {"on_each_member's_sign": {"agree": 3, "disagree": 0}, "on_each_pair's_order": {"agree": 3, "disagree": 0}}, "LAK against HSE06": {"on_each_member's_sign": {"agree": 3, "disagree": 0}, "on_each_pair's_order": {"agree": 3, "disagree": 0}, "mean_difference": -0.253, "mean_absolute_difference_as_percent_of_the_mean_size": 11.4, "mean_absolute_difference_in_changes_between_members_as_percent_of_their_mean_size": 10.3}, "r²SCAN against HSE06": {"on_each_member's_sign": {"agree": 3, "disagree": 0}, "on_each_pair's_order": {"agree": 3, "disagree": 0}, "mean_difference": -0.227, "mean_absolute_difference_as_percent_of_the_mean_size": 6.3, "mean_absolute_difference_in_changes_between_members_as_percent_of_their_mean_size": 3.2}, "PBEsol against HSE06": {"on_each_member's_sign": {"agree": 2, "disagree": 0}, "on_each_pair's_order": {"agree": 1, "disagree": 0}, "mean_difference": 0.01, "mean_absolute_difference_as_percent_of_the_mean_size": 0.3, "mean_absolute_difference_in_changes_between_members_as_percent_of_their_mean_size": 0.3}}}, {"quantity": "the shift of the electron barrier at the nearer interface, in eV", "methods_and_checks": ["Plane-wave PAW DFT, with waves that fade out about a cutoff of 510 eV and end at 561, a shifted 2×2×1 k-mesh and 0.2 eV of Gaussian smearing, extrapolated to none. The meta-GGA r²SCAN relaxed all the atoms, and so did the screened hybrid HSE06 for a defect that was put over 3.5 Å into the oxide. The other values, with the meta-GGA LAK's and the GGA PBEsol's, are single points on r²SCAN's structures. Each functional's last run had a search for lower electronic states, and a free spin unless a note says otherwise. A hybrid gives the oxide the widest gap of these, and is the least suited to the metal. Against 10 measured barriers for electrons, in stacks with stoichiometric interfaces, HSE06 was 1.34 eV off on average (42% of their size), mostly too low. That failed our check, as it did no better between like cases than predicting no change. Against 8 measured barriers for electrons, in stacks with oxidised interfaces, HSE06 was 0.80 eV off on average (25% of their size), mostly too low. That failed our check, as it did no better between like cases than predicting no change. A defect's shift of the barrier had the measured sign in 9 of 9 cases in HSE06, as a median over sites, though 7 of those medians were under 0.1 eV. No formation energy or size of a shift was checked. The members also differ in their sites' own bonding. The cell is neutral, so any charge on the defect comes from the electrodes, whose Fermi level sets it. Every value is for this cell's 10.5 × 10¹³ defects per cm², with no correction to a lone defect. Inside the oxide that density favours smaller charges, lowers a positive defect's levels and raises a negative one's. No value has vibrations or temperature. "], "members": [{"member": "2.2 Å from the electrode's outer plane at interface 1", "note": "The barrier's shift is this form's, and not the defect's in general. In r²SCAN another form is 0.05 eV higher, and at this cell's density shifts it by +0.49 eV instead of +0.13. With a free spin HSE06 makes a false magnet of this electrode (0.30 μB on its average atom), so its values here have no spin.", "HSE06": 0.15, "LAK": 0.15, "r²SCAN": 0.13, "PBEsol": 0.1}, {"member": "3.5 Å inside the electrode from interface 2", "note": "With a free spin HSE06 makes a false magnet of this electrode (0.30 μB on its average atom), so its values here have no spin.", "HSE06": -0.06, "LAK": -0.06, "r²SCAN": -0.06, "PBEsol": -0.06}], "agreement": {"margin": 0.02, "all methods": {"on_each_member's_sign": {"agree": 2, "disagree": 0}, "on_each_pair's_order": {"agree": 1, "disagree": 0}}, "LAK against HSE06": {"on_each_member's_sign": {"agree": 2, "disagree": 0}, "on_each_pair's_order": {"agree": 1, "disagree": 0}, "mean_difference": 0.0, "mean_absolute_difference_as_percent_of_the_mean_size": 0.0, "mean_absolute_difference_in_changes_between_members_as_percent_of_their_mean_size": 0.0}, "r²SCAN against HSE06": {"on_each_member's_sign": {"agree": 2, "disagree": 0}, "on_each_pair's_order": {"agree": 1, "disagree": 0}, "mean_difference": -0.01, "mean_absolute_difference_as_percent_of_the_mean_size": 9.5, "mean_absolute_difference_in_changes_between_members_as_percent_of_their_mean_size": 9.5}, "PBEsol against HSE06": {"on_each_member's_sign": {"agree": 2, "disagree": 0}, "on_each_pair's_order": {"agree": 1, "disagree": 0}, "mean_difference": -0.025, "mean_absolute_difference_as_percent_of_the_mean_size": 23.8, "mean_absolute_difference_in_changes_between_members_as_percent_of_their_mean_size": 23.8}}}]}